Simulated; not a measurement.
{"step": "CH3C(CH)O* → CH3C(C)O* + H*", "face": "Ni(111)", "about": "Part of a network of reactions for the thermal atomic layer deposition of Ni on itself. The slab was cut from the crystal at rev-vdW-DF2's lattice (a = 3.497 Å), and is 6.1 Å thick, with its lowest 50% of atoms held. It's a magnet in rev-vdW-DF2, with up to 0.7 μB on an atom, and the learned potentials that proposed its structures take no spin. In rev-vdW-DF2's tests of this slab with Cl, CO and an adatom, a finer k-mesh than the energies' moved an energy of adsorption by up to 0.01 eV (0.8%), a wider cell (where the site was the same) by 0.007 eV (0.4%), and more held layers by 0.01 eV (0.6%), where the percentages are of those energies' mean size. r²SCAN+rVV10 makes the clean slab a stronger magnet than rev-vdW-DF2 does (0.81 μB an atom against 0.65), and can stand apart on it: counted from CH₄ and H₂, it puts a C atom 0.48 eV higher, against at most 0.13 on the pure metals without spin.", "method": "Plane-wave PAW DFT in our DFT code. rev-vdW-DF2 made the structures and vibrations, from starts that learned potentials proposed, and r²SCAN+rVV10, optB88-vdW and RPBE are single points on those structures. optB88-vdW is close kin to rev-vdW-DF2, so their agreement shows little, and RPBE has no dispersion, so it binds large fragments too weakly. A star marks what is adsorbed. Each fragment is alone in its cell on a clean face, where a film that grows is crowded and rough. Energies are electronic, with no zero-point energy unless they say so. The slab is Ni64, with its lowest 32 atoms held, in a cell of 0.85 nm² by 22.5 Å, with a dipole correction. Its k-mesh is 2×2 shifted for structures and 3×3 shifted for energies, which are extrapolated from a Gaussian smearing of 0.2 eV. Each energy had a search for lower electronic states. rev-vdW-DF2's also tested for a magnet, and the other methods have spin only where it found one. Wavenumbers are with the slab held still, so by the reduced mass the stretch of a bond to one of its atoms is too low, by up to about half where that atom is much the lighter. Reactants and products are each at their lowest found, and apart, from runs that aren't among those timed here. Atoms count as bonded within 1.22 times the sum of their covalent radii plus 0.1 Å, and hollows of different stacking aren't told apart.", "search": "The learned potential PET-MAD began 18 scans and 40 guesses with the bonds half made, and refined the lowest, which it also tried at 24 other places. Another learned potential climbed from 32 copies of the lowest tops. DFT tried 4 of the lowest paths, and a lower one may exist. Moves between sites and conformers are taken to be faster than the step. One calculator jumped between all these structures, which is the likely cause of any warning on its trajectory's energy.", "known_errors": ["Against 15 barriers of small molecules on Ru, Rh, Ir and NiAl, derived from measurements (three are those of functionals that match molecular beams, one of them RPBE), the mean absolute error was 0.41 eV (46% of the mean size) in rev-vdW-DF2, 0.50 (55%) in r²SCAN+rVV10, 0.35 (39%) in optB88-vdW and 0.16 (18%) in RPBE. On average rev-vdW-DF2 put the 7 from the gas 0.56 eV (77%) too low, the 5 splittings on the surface 0.29 eV (31%) too low and the 3 recombinations 0.28 eV (22%) too high. In rev-vdW-DF2, 29 differences between them of over 0.2 eV (0.87 on average) were 58% off, and 86% had the right sign. So rev-vdW-DF2 missed our pass mark (0.2 eV and 25%, with differences under 50% off and 85% right in sign). RPBE met it. Trends between faces are barely tested. No measured case had a halogen, a precursor or a large ligand, or was on Mo or a silicide.", "A random 162 steps were searched again on PET-MAD alone, about three times as hard and from another seed. In rev-vdW-DF2 its top was over 0.1 eV lower (about 14% of a typical barrier) in 24, and that much higher in 11. Only 10 of the lower ones were converged saddles that lead to the products, and those were at most 0.5 eV lower.", "As a test of the program alone, VASP made r²SCAN+rVV10 single points on the same structures for 1099 steps of smaller fragments without spin. Its barriers differed from our DFT code's by a mean 0.004 eV (0.6% of their mean size), and by at most 0.03."], "outcome": "The top is a saddle that was converged on DFT's forces, with a negative curvature along its mode. DFT relaxations from its two sides gave the structures before and after it. Those could stop at 0.05 eV/Å, so either may be a shelf and no true minimum.", "top_above_the_reactants_eV": {"rev-vdW-DF2": 0.61, "r²SCAN+rVV10": 0.72, "optB88-vdW": 0.64, "RPBE": 0.67, "range": "0.11 eV, 17% of their mean size (0.11 eV without RPBE)"}, "reaction_energy_eV": {"rev-vdW-DF2": -0.01, "r²SCAN+rVV10": 0.14, "optB88-vdW": 0.02, "RPBE": 0.05, "range": "0.15 eV, of values near zero (0.15 eV without RPBE)", "signs": "too near zero to tell"}, "rates": {"about": "By transition-state theory, at kT/h over the highest in free energy of the top and the two sides, with no tunnelling, diffusion or count of equivalent paths. Where two fragments meet, a constant is per site, and is to be multiplied by both coverages. The adsorbate's atoms vibrate harmonically on a rigid slab, with imaginary modes and those under 50 cm⁻¹ raised to that, which understates the entropy of what is loosely bound.", "°C": [200, 300, 400], "forward": {"rev-vdW-DF2_zero_point_change_to_the_top_eV": -0.13, "rev-vdW-DF2_prefactor_over_the_top_at_300_°C_per_s": "8.6e+12", "log10_rate_constant_per_s": {"rev-vdW-DF2": [7.8, 8.7, 9.4], "r²SCAN+rVV10": [6.6, 7.8, 8.6], "optB88-vdW": [7.4, 8.5, 9.2], "RPBE": [7.1, 8.2, 9.0], "range": [1.2, 0.9, 0.8], "range_without_RPBE": [1.2, 0.9, 0.8]}}, "backward": {"rev-vdW-DF2_zero_point_change_to_the_top_eV": -0.04, "rev-vdW-DF2_prefactor_over_the_top_at_300_°C_per_s": "1.0e+13", "log10_rate_constant_per_s": {"rev-vdW-DF2": [6.7, 7.9, 8.7], "r²SCAN+rVV10": [7.2, 8.3, 9.0], "optB88-vdW": [6.7, 7.9, 8.7], "RPBE": [6.7, 7.8, 8.7], "range": [0.5, 0.5, 0.3], "range_without_RPBE": [0.5, 0.4, 0.3]}}}, "in_rev-vdW-DF2": {"apart": {"CH3C(CH)O*": "C to 3 Ni; O to 1 Ni", "CH3C(C)O*": "C to 3 Ni; O to 1 Ni", "H*": "H to 3 Ni"}, "along_the_path": {"before": {"eV_against_the_top_on_the_structures_mesh": -0.61, "parting_C1–H2_Å": 1.12, "bonded": "C to 3 Ni; O to 1 Ni"}, "top": {"eV_against_the_top_on_the_structures_mesh": 0.0, "parting_C1–H2_Å": 1.78, "bonded": "C to 3 Ni; H to 1 Ni; O to 1 Ni"}, "after": {"eV_against_the_top_on_the_structures_mesh": -0.67, "parting_C1–H2_Å": 3.13, "bonded": "C to 3 Ni; H to 3 Ni; O to 1 Ni"}}, "at_the_top": {"bonds_to_the_slab_Å": {"C1–Ni(s)": [1.86, 1.86, 1.87], "H2–Ni(s)": [1.49], "O8–Ni(s)": [2.0]}, "own_bonds_Å": {"C1–C3": 1.44, "C3–C4": 1.5, "C4–H5": 1.1, "C4–H6": 1.1, "C4–H7": 1.1, "C3–O8": 1.28}, "bader_charge_e": -0.63, "bader_charges_e": {"C1": -0.45, "H2": -0.06, "C3": 0.8, "C4": 0.02, "H5": 0.04, "H6": 0.04, "H7": 0.04, "O8": -1.06}, "work_function_eV": {"clean": 5.33, "with_it": 4.61}, "d_band_centre_of_the_bonded_atoms_when_clean_eV": -1.46, "moment_of_the_cell_μB": {"clean": 41.45, "with_it": 40.29}, "largest_move_of_a_slab_atom_Å": 0.23, "wavenumbers_cm-1": "679i 51 77 149 162 254 267 282 413 547 558 637 905 968 991 1265 1339 1364 1415 1428 1878 2950 3007 3052", "structure_Å": "C1 0.00 0.00 1.18; H2 -1.48 0.86 1.70; C3 0.76 -0.39 2.33; C4 0.34 -0.07 3.73; H5 1.13 -0.34 4.44; H6 -0.58 -0.63 3.97; H7 0.10 1.00 3.82; O8 1.84 -1.04 2.14; Ni(s) -0.18 -1.40 -0.03; Ni(s) -1.37 0.80 0.21; Ni(s) 1.13 0.86 -0.03; Ni(s) 2.32 -1.34 0.23"}}, "run_times": ["a search for a fragment's poses with the learned potential PET-MAD (72 atoms): 614 s on 16 vCPUs (Intel Xeon).", "a search for a step's saddles with the learned potential PET-MAD (72 atoms): 937 s on 16 vCPUs (AMD EPYC).", "rev-vdW-DF2 search for a saddle and its ends in our DFT code, with the learned potential PET-MAD choosing the steps, 2 runs (72 atoms): 609 to 2,076 s each on 16 vCPUs (AMD EPYC, Intel Xeon).", "rev-vdW-DF2 relaxation of a slab in our DFT code (64 atoms): 78 s on 16 vCPUs (AMD EPYC).", "rev-vdW-DF2 single point on a slab in our DFT code, with a search for lower electronic states, 3 runs (64 to 72 atoms): 145 to 296 s each on 16 vCPUs (AMD EPYC, Intel Xeon).", "r²SCAN+rVV10 single point on a slab in our DFT code, with a search for lower electronic states, 2 runs (64 to 72 atoms): 550 to 614 s each on 16 vCPUs (Intel Xeon).", "optB88-vdW single point on a slab in our DFT code, with a search for lower electronic states, 2 runs (64 to 72 atoms): 158 to 180 s each on 16 vCPUs (AMD EPYC).", "RPBE single point on a slab in our DFT code, with a search for lower electronic states, 2 runs (64 to 72 atoms): 248 to 316 s each on 16 vCPUs (Intel Xeon).", "searches for saddles and their ends with a learned potential, and not DFT (72 atoms): 7 s on one shared H100.", "rev-vdW-DF2 force constants of an adsorbate by finite differences in our DFT code, 2 runs (72 atoms): 618 to 1,514 s each on 16 vCPUs (Intel Xeon)."]}